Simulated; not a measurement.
{"formula": "InAs", "space_group": "F-43m", "property": "a calculation that gave no result", "of": {"calculation": "a search for hops in a learned potential", "settings": {"ion": "As", "by": "interstitial"}}, "method": {"name": "a search for hops in a learned potential, for the crystal as relaxed in r²SCAN+rVV10", "program": "UPET 0.3.1, and the DFT code"}, "caution": "The crystal's structure or ground state is in some doubt; see the notes after the results.", "structure": {"cell": {"a": 6.083}, "sites": [["In", "4a", 0, 0, 0], ["As", "4c", 0.25, 0.25, 0.25]], "relaxed_in": "r²SCAN+rVV10", "starting_structure": "a measured one from the Crystallography Open Database"}, "ground_state": {"method": "r²SCAN+rVV10", "program": "dft", "energy_above_hull_meV_per_atom": 0, "magnetic_order": "none"}, "notes_on_the_results": {"notes": ["No barrier is given for interstitial As, since the learned potential PET-MAD lets the extra As bond to another, as a neutral atom would and an ion wouldn't, so it may have missed the ion's own hops. So DFT had no sound path to calculate. The search ran in the learned potential PET-MAD, in a supercell of 54 atoms that repeats every 12.9 Å, with the crystal's lattice held. The interstitial and its saddles were then relaxed again in a cell of 324 atoms (22.4 Å), whose energies are given. The potential has no notion of charge. The interstitial can rest in several forms. Form A is at (0.21, 0.37, 0.63), with 2 As at 2.46 Å and 1 In at 2.50 Å (1 atom of In has moved 1.1 Å). Form B, which is 0.13 eV higher, is a pair of As atoms 2.38 Å apart that share one As site. Form C, which is 0.29 eV higher, is at (0.04, 0.28, 0.72), with 1 As at 2.31 Å and 2 In at 2.55 to 2.81 Å. Form D, which is 0.33 eV higher, is at (0.00, 0.00, 0.50), with 4 As at 2.65 to 2.69 Å and 6 In at 3.14 to 3.18 Å. Energies are counted from the interstitial's lowest form. The interstitial's lowest hops are one from form A to form C, of 0.76 Å, with its saddle at 0.31 eV; one from form A to form B, in which 2 atoms move together, by 1.66 and 1.32 Å, at 0.37 eV; one from form B to form D, in which 2 atoms move together, by 1.33 and 1.33 Å, at 0.55 eV. Of 22 candidate hops, 8 were followed to a saddle, and 5 of those proved to be several hops in a row. As the potential relaxes them, without DFT, the hops that it followed to a saddle cross the crystal in all three directions at 0.37 eV. That figure doesn't count as a value. Every barrier, place, length and energy here, but the perfect crystal's, comes from structures that the learned potential relaxed and DFT didn't. In the supercell the potential has 0.31 eV for the saddle that limits its own easiest path, and on the same structures, with no atom moved, a second potential, PET-OMat, has 0.27 eV.", "The remaining notes are on the crystal's structure and ground state.", "In r²SCAN+rVV10, a gap as narrow as this crystal's is often half the real one, or less."]}, "run_times": {"this_calculation": ["The learned potential PET-MAD, relaxations and nudged elastic bands for an interstitial's hops (55 atoms, at least 8 paths, minima and saddles relaxed again with 325 atoms): 13 min on 16 vCPUs (AMD EPYC)."]}}